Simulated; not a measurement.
{"series": "C between the atoms in MgO, at each charge, as a scatterer of heat", "what_changes": "the charge", "about": "These values are gathered from the members' own records, and the series may have further members that aren't given here. A pair of members is compared in the methods that have both. The methods disagree on it if two put it in opposite orders, each by more than any stated margin, and it's otherwise too close to tell if one is within that margin. Signs are counted likewise. A percentage is null where the mean size is within the margin. Agreement between methods doesn't show that they're right.", "quantities": [{"quantity": "the thermal resistivity that 1e20 defects per cm³ add at 300 K, in m K/kW", "methods_and_checks": ["Each value is from VASP's force constants in that method, our T-matrix for one defect, and phono3py's Boltzmann equation, with our own sum over the three lowest branches. HSE06 and PBEsol take part of their force constants from r²SCAN, so the three aren't independent. Scattering by free carriers is left out, and for dopants that give them the measured added resistivity is typically four times r²SCAN's. For other impurities r²SCAN's is typically off by a factor of 1.6, either way. Both missed our pass mark of 1.5. Defects nearly always lower the conductivity, so the tally of signs says little here."], "members": [{"member": "a charge of +4", "r²SCAN": 13.9, "HSE06": 14.0, "PBEsol": 15.0}, {"member": "a charge of 0", "r²SCAN": 8.13, "HSE06": 7.94, "PBEsol": 8.66}], "agreement": {"all methods": {"on_each_member's_sign": {"agree": 2, "disagree": 0}, "on_each_pair's_order": {"agree": 1, "disagree": 0}}, "HSE06 against r²SCAN": {"on_each_member's_sign": {"agree": 2, "disagree": 0}, "on_each_pair's_order": {"agree": 1, "disagree": 0}, "mean_difference": -0.045, "mean_absolute_difference_as_percent_of_the_mean_size": 1.3, "mean_absolute_difference_in_changes_between_members_as_percent_of_their_mean_size": 5.0}, "PBEsol against r²SCAN": {"on_each_member's_sign": {"agree": 2, "disagree": 0}, "on_each_pair's_order": {"agree": 1, "disagree": 0}, "mean_difference": 0.815, "mean_absolute_difference_as_percent_of_the_mean_size": 7.4, "mean_absolute_difference_in_changes_between_members_as_percent_of_their_mean_size": 9.9}}}, {"quantity": "the fall in the conductivity, as a mean over directions, at 300 K with 1e20 defects per cm³, in per cent", "methods_and_checks": ["Each value is from VASP's force constants in that method, our T-matrix for one defect, and phono3py's Boltzmann equation, with our own sum over the three lowest branches. HSE06 and PBEsol take part of their force constants from r²SCAN, so the three aren't independent. Scattering by free carriers is left out, and for dopants that give them the measured added resistivity is typically four times r²SCAN's. For other impurities r²SCAN's is typically off by a factor of 1.6, either way. Both missed our pass mark of 1.5. Defects nearly always lower the conductivity, so the tally of signs says little here."], "members": [{"member": "a charge of +4", "r²SCAN": 41.1, "HSE06": 41.7, "PBEsol": 43.1}, {"member": "a charge of 0", "r²SCAN": 29.0, "HSE06": 28.9, "PBEsol": 30.4}], "agreement": {"margin": 1.0, "all methods": {"on_each_member's_sign": {"agree": 2, "disagree": 0}, "on_each_pair's_order": {"agree": 1, "disagree": 0}}, "HSE06 against r²SCAN": {"on_each_member's_sign": {"agree": 2, "disagree": 0}, "on_each_pair's_order": {"agree": 1, "disagree": 0}, "mean_difference": 0.25, "mean_absolute_difference_as_percent_of_the_mean_size": 1.0, "mean_absolute_difference_in_changes_between_members_as_percent_of_their_mean_size": 5.8}, "PBEsol against r²SCAN": {"on_each_member's_sign": {"agree": 2, "disagree": 0}, "on_each_pair's_order": {"agree": 1, "disagree": 0}, "mean_difference": 1.7, "mean_absolute_difference_as_percent_of_the_mean_size": 4.9, "mean_absolute_difference_in_changes_between_members_as_percent_of_their_mean_size": 5.0}}}]}